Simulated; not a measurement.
{"formula": "EuIr4In2Ge4", "space_group": "I-42m", "property": "magnetic ground state among collinear orders", "method": {"name": "r²SCAN", "program": "dft", "known_error": "On compounds whose moments are Eu's in our tests, it told rightly whether a magnet has a net moment or is an antiferromagnet in 40 of 65, gave a net moment to 25 of the 51 antiferromagnets, and gave moments to all 6 that have no magnetic order. Its competing phases and elements may have used one too. Put on one zero, their energies agreed within 0.13 meV per atom in nine of ten, but about one magnetic run in fifty ended in another state."}, "notes": ["The moments are spins alone, and a site's is that within a sphere whose radius is about 0.4 of its atom's shortest bond.", "The values with spin–orbit coupling rest on a further run, with no atom moved and the spins started along c. All the others leave it out.", "r²SCAN puts Eu's filled 4f levels too high, which narrows the gap of a compound of divalent Eu or closes it, and its volume can be 5% too small.", "In an intermetallic compound, boride, carbide or silicide of a transition metal, the gap in r²SCAN can be too wide as well as too narrow."], "caution": "Some of these results are doubtful; see the notes after them.", "values": {"magnetic_order": "antiferromagnetic", "kind_of_order_is_decided_in_this_method": true, "net_moment_μB_per_formula_unit": 0.0, "site_moments_μB": {"Eu": [6.8, -6.8]}, "with_spin_orbit": {"sizes_of_spin_moments_μB": {"Eu": 6.75}}, "without_it_on_the_same_k_points": {"sizes_of_spin_moments_μB": {"Eu": 6.8}}, "list_of_orders": [{"order": "the ground state's order (spins opposed in all of the Eu–Eu pairs at 6.56 Å and none at 6.94 Å)", "energy_meV_per_magnetic_atom": -4.5}, {"order": "spins opposed in half of the Eu–Eu pairs at 6.56 Å and half at 6.94 Å", "energy_meV_per_magnetic_atom": -3.3}, {"order": "spins opposed in half of the Eu–Eu pairs at 6.56 Å and all at 6.94 Å", "energy_meV_per_magnetic_atom": -2.2}, {"order": "parallel spins", "energy_meV_per_magnetic_atom": 0}]}, "structure": {"cell": {"a": 6.941, "c": 8.714}, "sites": [["Eu", "2a", 0, 0, 0], ["Ir", "8i", 0.1592, 0.1592, 0.3978], ["In", "4c", 0, 0.5, 0], ["Ge", "8i", 0.1817, 0.1817, 0.694]], "relaxed_in": "r²SCAN", "starting_structure": "a calculated one from the Materials Project"}, "ground_state": {"method": "r²SCAN", "program": "dft", "energy_above_hull_meV_per_atom": 0}, "notes_on_the_results": {"notes": ["By their coarse meshes of k-points, the list's energies can be several meV off.", "Spins are opposed in all of the Eu–Eu pairs at 6.56 Å and in none at 6.94 Å. The spins form alternating (001) layers, 4.4 Å apart. With its spins parallel, the net moment is 6.97 μB per formula unit, which counts the spin outside the spheres too.", "This is the lowest state found from four collinear starts. The list's distances and energies, per Eu, are from rougher runs with fewer k-points, on the structure relaxed from parallel spins. With the full k-points, and relaxed only where that promised a gain, this state lies 4.5 meV per Eu below parallel spins. Relaxing this order promised next to no gain, so its structure is the one to which the parallel start relaxed."]}}